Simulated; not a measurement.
{"title": "HCl splitting its H–Cl bond, from starts over Y and O, on fluorinated bixbyite Y₂O₃(111), with 3.1 bridging F per nm²", "sort": "an etchant's dissociation", "process": "chemical etching, by neutral molecules or atoms in a vacuum, with no ions, light or solvent", "equation": "the surface + HCl(g) → Cl (on 3 Y) + H (on 1 O)", "notation": "A star marks an atom that is bound to the rest of the solid, a dot a dangling bond, and (g) one molecule or atom in the gas.", "surface": "fluorinated bixbyite Y₂O₃(111), with 3.1 bridging F per nm².", "molecules": ["HCl, hydrogen chloride"], "series": [{"series": "A molecule parts over two of the surface's atoms (the proton's relay: none; the surface: fluorinated bixbyite Y₂O₃(111), with 3.1 bridging F per nm²; the atoms to which its halves are drawn: Y and O)", "what_changes": "the etchant", "here": "HCl"}, {"series": "A molecule parts over two of the surface's atoms (the etchant: HCl; the proton's relay: none; the atoms to which its halves are drawn: a cation and O)", "what_changes": "the surface and its site", "here": "fluorinated bixbyite Y₂O₃(111), with 3.1 bridging F per nm²; Y and O"}], "method": {"slab": "The slab was cut from the bulk crystal, with 3 trilayers, of which the lowest is held. Some of the top layer's O were each exchanged for two F, at places that were sought with the learned potential PET-MAD and ranked in r²SCAN+rVV10. Its back has the same ending, which is held too. For this record DFT relaxed all but the 43 held atoms of the slab's 126 (Y₄₈O₆₆F₁₂), in a periodic cell of 14.97 by 14.97 Å at 120° (1.94 nm²) that is 25 Å high. The cell's sides and the held atoms' places were set beforehand, with our DFT code, another plane-wave PAW code.", "dft": "Plane-wave PAW DFT in VASP 6.6.1, with a cutoff of 500 eV, the Γ point alone, Gaussian smearing of 0.01 eV and a dipole correction. Each gas is one molecule in a box, at the same cutoff. The PAW datasets are VASP's Cl_h, F_GW_new, H_GW, O_GW_new and Y_sv, whose projectors are applied in real space on slabs. Structures were converged on r²SCAN+rVV10's own forces, to 0.03 eV/Å unless a doubt says otherwise, by our optimiser, in which a learned potential only chooses the next point. Each energy is then a single point from a fresh start, with its total moment held at a whole number. Where a closed shell on a slab had orbitals that polarise easily, or a narrow gap, a start with opposed moments was tried too, and a triplet if that won, if the gap was narrow or, in r²SCAN+rVV10, if one atom had filled and empty levels close together. A molecule with a small gap was tried at other total moments. Other methods began from r²SCAN+rVV10's moments, and on a slab kept an open shell's total. The lowest state is given, and that search can miss a lower one. The values in HSE06-D3(BJ), rev-vdW-DF2 and RPBE are such single points on r²SCAN+rVV10's structures, and not those methods' own minima or saddles. RPBE has no dispersion term, so can put a state that dispersion binds, as it does a large adsorbed molecule, far too high. Short launches in RPBE start each run, seed its spins, and print the charges of r²SCAN+rVV10's orbitals, which they then hold still. Their energies and forces, of which VASP can warn, aren't used. HSE06's exact exchange is on VASP's coarser grid (PRECFOCK = Fast), which by an estimate puts about 1% of such cases off by 0.02 to 0.05 eV, or over 10% of a small value.", "search": "Paths were searched with the potential PET-MAD (PET-MAD-S 1.6, learned from r²SCAN without spin), with D3(BJ) added. From 4 choices of reacting atoms it relaxed 80 poses with the bonds half made, tried to climb from 16 of them to saddles, and drove the bonds from 10 other starts, and found 10 paths, repeats included. One of the lowest paths was then tried in DFT. A lower path, or another reaction altogether, may exist. Any barrier between the gas and the path's start wasn't searched for in DFT. Beside those counts, a second search from 33 new starts, with another learned potential, offered DFT no further path.", "zero_point_terms": "They are harmonic, from the vibrations of 10 atoms at and around the reacting bonds, with all the others held. DFT's are from central differences of 0.03 Å, which soften the turning of an X–H, so that a free H₂'s or HF's reads up to about 200i cm⁻¹. "}, "known_errors": ["This sort of step hasn't been checked against measurements. Where 17 saddles from the same search were set against experiments, mostly for small molecules on silicon and metals, r²SCAN+rVV10's energy from the gas was off by 0.38 eV on average (70% of their mean size), and too low in 16. These checks, and any counts of repeated searches, are from calculations in our DFT code, another code. The quickest 26 of 28 steps that were searched afresh in both codes had the same sort of outcome, though in one a search found only a part of the path. Their r²SCAN+rVV10 barriers and other energies differed by a mean 0.018 eV (under 2%), and by at most 0.05 eV but for two reaction energies (0.13 and 0.28 eV), whose searches probably found different products. The other 2 weren't compared.", "In a random 44 steps with a whole barrier, a harder search from another seed moved that by a mean 0.04 eV (3%), and lowered no highest saddle by over 0.05 eV, but in two it found only a barrier 0.3 or 0.5 eV (5 or 48%) higher. Of eight with a partial or stray path, it lowered one by 1.05 eV (75% of those barriers' mean). Of 11 with no barrier, it gave a saddle in one. ", "Energies are electronic ones, extrapolated to no smearing, with no zero-point, thermal or entropy terms and no spin–orbit coupling. They hold for this slab and coverage, and the slab's size wasn't varied for this case."], "reacting_bonds": {"mechanism_searched": "The molecule's Cl is drawn towards Y, but may end elsewhere. Its H is drawn towards O, but may end elsewhere.", "site_and_mechanism": "over two bonded atoms", "bonds_to_break": ["Cl127–H128"], "pairs_that_the_search_drew_together": ["Y96–Cl127", "O112–H128"]}, "outcome": "No barrier was found along this path. DFT followed it downhill to the reacted state. It starts 0.26 eV below the reactants apart, with the gas's nearest atom 2.6 Å from one of the surface's.", "values": [{"quantity": "barrier from the path's start to its end", "definition": "No saddle was found, in r²SCAN+rVV10. The other methods didn't test that.", "eV": {"r²SCAN+rVV10": 0.0}}, {"quantity": "reaction energy", "definition": "The energy of the path's end less that of the reactants apart. It's negative where the step releases energy. The product is the minimum in which this path ends, and may not be the lowest.", "eV": {"r²SCAN+rVV10": -2.72, "HSE06-D3(BJ)": -2.79, "rev-vdW-DF2": -2.47, "RPBE": -1.99}, "agreement": "The slab's 3 methods with dispersion agree on the sign, and span 0.32 eV, or 12% of r²SCAN+rVV10's value. RPBE, without dispersion, has the same sign as r²SCAN+rVV10.", "zero_point_term_to_add_eV": {"r²SCAN+rVV10": 0.14}}], "notes": ["A separate search over sites and conformers found no product of this equation alone that lies more than 0.05 eV below this path's."], "states": {"about": "All of these are r²SCAN+rVV10's, unless a key names another method. An atom's number is its place in the cell, and a bonded neighbour is any atom within about 1.3 times the sum of the covalent radii, which at a saddle can be a mere contact. Energies count from the surface before the step, with any arriving gas far away. Stiff vibrations are the harmonic ones above 1300 cm⁻¹, of the atoms around the reacting bonds alone. A slab's gap and edges are those of the whole thin slab at its k-points, surface states and underside included, so they aren't the material's own. Where a molecule has no bound empty level, its LUMO is a state of its box. The dipole is the whole cell's, and is positive where its positive end is on top. Bader's charges are from VASP's smooth valence density, in basins that critic2 found, and in tests lay up to 0.23 e from those of our DFT code (about 6% of Si's, and 10% of H's). ", "in_order": [{"state": "the surface before the step", "is": "a minimum", "bonded_neighbours_Å": {"Y96": "O94 2.23, O112 2.24, O72 2.25, O91 2.26, O93 2.26, F125 2.86", "O112": "Y100 2.16, Y103 2.21, Y96 2.24"}, "bader_charges_e": {"Y96": 2.2, "O112": -1.45}, "gap_eV": {"r²SCAN+rVV10": 4.25, "HSE06-D3(BJ)": 5.15}, "band_edges_from_the_vacuum_eV": {"r²SCAN+rVV10": {"highest_filled": -6.08, "lowest_empty": -1.84}, "HSE06-D3(BJ)": {"highest_filled": -6.79, "lowest_empty": -1.63}}, "dipole_e_Å": 0.04}, {"state": "the arriving gas", "is": "a molecule of HCl", "lengths_Å": {"Cl127–H128": 1.28}, "stiff_vibrations_per_cm": [2979], "bonded_neighbours_Å": {"Cl127": "H128 1.28", "H128": "Cl127 1.28"}, "bader_charges_e": {"Cl127": -0.3, "H128": 0.3}, "homo_lumo_gap_eV": {"r²SCAN+rVV10": 7.79, "HSE06-D3(BJ)": 8.3}}, {"state": "the path's start", "is": "no minimum, but the point from which DFT's free relaxation began, as the potential's search placed it", "energy_eV": -0.26, "lengths_Å": {"Cl127–H128": 1.29, "Y96–Cl127": 4.33, "O112–H128": 2.56}}, {"state": "the path's end", "is": "a minimum", "energy_eV": -2.72, "lengths_Å": {"Cl127–H128": 4.32, "Y96–Cl127": 2.9, "O112–H128": 0.97}, "stiff_vibrations_per_cm": [3770], "bonded_neighbours_Å": {"Y96": "O94 2.15, O93 2.26, O72 2.28, O91 2.31, O112 2.47, Cl127 2.90", "O112": "H128 0.97, Y100 2.38, Y103 2.43, Y96 2.47", "Cl127": "Y96 2.90, Y98 2.95, Y97 2.95", "H128": "O112 0.97"}, "bader_charges_e": {"Y96": 2.22, "O112": -1.44, "Cl127": -0.81, "H128": 0.64, "sum over the atoms from the gas": -0.17}, "gap_eV": {"r²SCAN+rVV10": 4.29, "HSE06-D3(BJ)": 5.2}, "dipole_e_Å": -0.17, "other_bonds_since_the_reactants": "Y97–Cl127 and Y98–Cl127 formed"}]}, "structures": {"about": "Positions in Å of the reacting groups and the atoms that hold them, with the vacuum along +z. The minima and saddles are r²SCAN+rVV10's. The slab is periodic in its plane, so two bonded atoms may be printed a cell apart.", "the path's start": "O72 -1.75 9.91 10.90; O91 -4.03 10.67 12.53; O93 0.20 10.64 12.85; O94 -1.84 7.81 12.85; Y96 -1.97 10.01 13.15; Y97 -0.22 6.24 13.13; Y98 2.18 9.64 13.13; Y100 -3.86 12.90 13.22; Y103 0.10 12.90 13.42; O112 -1.94 12.13 13.94; F125 -3.89 8.73 14.55; Cl127 -1.57 10.76 17.40; H128 -1.85 11.57 16.43", "the path's end": "O72 -1.72 9.90 10.91; O91 -3.93 10.67 12.61; O93 0.22 10.78 12.80; O94 -1.96 7.81 12.75; Y96 -1.83 9.91 13.19; Y97 -0.28 6.36 13.18; Y98 2.08 9.49 13.19; Y100 -3.97 12.91 13.15; Y103 0.26 12.98 13.37; O112 -1.91 12.20 14.13; F125 -4.04 8.61 14.62; Cl127 -0.02 8.63 15.06; H128 -1.99 12.47 15.05"}, "run_times": ["search for the step's paths with the learned potential PET-MAD and D3(BJ) (128 atoms): 1,221 s on 16 vCPUs (AMD EPYC).", "starts for a second search with the learned potential PET-MAD and D3(BJ) (128 atoms): 419 s on 8 vCPUs (AMD EPYC).", "searches for saddles and their ends with a learned potential, and not DFT (128 atoms): 10 s on one shared H100.", "r²SCAN+rVV10 relaxation in VASP, with the learned potential PET-MAD choosing the steps, 2 runs (126 to 128 atoms): 1,007 to 1,186 s each on 32 vCPUs (AMD EPYC).", "r²SCAN+rVV10 single point in VASP, after a rough start in RPBE, 4 runs (126 to 128 atoms): 442 to 611 s each on 32 vCPUs (AMD EPYC).", "r²SCAN+rVV10 relaxation of a molecule in VASP, with the learned potential PET-MAD choosing the steps (2 atoms): 57 s on 8 vCPUs (AMD EPYC).", "r²SCAN+rVV10 single point of a molecule in VASP, after a rough start in RPBE (2 atoms): 91 s on 8 vCPUs (AMD EPYC).", "r²SCAN+rVV10 search for saddles and their ends in VASP, with the learned potential PET-MAD choosing the steps (128 atoms): 5,723 s on 32 vCPUs (AMD EPYC).", "search for the lowest product with the learned potential PET-MAD and D3(BJ) (128 atoms): 510 s on 16 vCPUs (AMD EPYC).", "rev-vdW-DF2 single point of a molecule in VASP, after a rough start in RPBE (2 atoms): 48 s on 8 vCPUs (AMD EPYC).", "RPBE single point of a molecule in VASP, after a rough start in RPBE (2 atoms): 26 s on 8 vCPUs (AMD EPYC).", "HSE06-D3(BJ) single point of a molecule in VASP, after a rough start in RPBE (2 atoms): 37 s on 8 vCPUs (AMD EPYC).", "rev-vdW-DF2 single point in VASP, after a rough start in RPBE, 2 runs (126 to 128 atoms): 464 to 567 s each on 16 vCPUs (AMD EPYC).", "RPBE single point in VASP, after a rough start in RPBE, 2 runs (126 to 128 atoms): 457 to 493 s each on 16 vCPUs (AMD EPYC).", "HSE06-D3(BJ) single point in VASP, after a rough start in RPBE, 2 runs (126 to 128 atoms): 1,776 to 2,136 s each on 32 vCPUs (AMD EPYC).", "r²SCAN+rVV10 force constants by finite differences in VASP, 2 runs (126 to 128 atoms): 9,807 to 13,330 s each on 32 vCPUs (AMD EPYC).", "r²SCAN+rVV10 force constants by finite differences in VASP (2 atoms): 359 s on 8 vCPUs (AMD EPYC)."]}